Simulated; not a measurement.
{"formula": "TlIn5Se7", "space_group": "P2_1/m", "property": "orbital make-up of the electronic states", "method": {"name": "r²SCAN+rVV10, with Löwdin's projections of the states", "program": "our DFT code", "known_error": "In our tests on 61 crystals, our DFT code and VASP agreed within 0.05 eV on a centre and 1 point on a share nine times in ten, but another choice of orbitals often changes a share by 10 to 60% of itself, and typically moves a centre by 0.1 eV, or by 0.3 for an early metal's d and 0.7 for a metal's p."}, "notes": ["Our DFT code projects the states on free atoms' orbitals, made orthogonal by Löwdin's method, and our own script averages over energy, so counts and shares are approximate.", "A shell's centre is the mean energy of the middle 80% of its filled states, over all its element's atoms, and its marks are the means around their 10% and 90% points. Its count includes its share of the bonds, so a formally empty shell has one too.", "Energies are from the valence-band top, and states are counted down to −17 eV. A shell may have gaps between its marks, so its centre is a mean and needn't be a level. Weight in a distant band can pull a mark far out, and the centre too.", "The shares of the highest filled and the lowest empty state are means over any states that are degenerate with them. Those within 0.3 eV can differ, since a flatter band nearby can outweigh that state.", "The rest of the states lies in shells that aren't named, such as most elements' outer s, or in no orbital, as between the atoms.", "These states are calculated without spin–orbit coupling, which would split In 5p, Se 4p and Tl 6p."], "caution": "The crystal's structure or ground state is in some doubt; see the notes after the results.", "structure": {"cell": {"a": 9.469, "b": 4.068, "c": 17.877, "beta": 100.91}, "sites": [["Tl", "2e", 0.0241, 0.25, 0.228], ["In", "2e", 0.1708, 0.25, 0.034], ["In", "2e", 0.4342, 0.25, 0.3771], ["In", "2e", 0.4822, 0.25, 0.8973], ["In", "2e", 0.68, 0.25, 0.3131], ["In", "2e", 0.8525, 0.25, 0.5468], ["Se", "2e", 0.2612, 0.25, 0.7727], ["Se", "2e", 0.3366, 0.25, 0.5067], ["Se", "2e", 0.3792, 0.25, 0.1568], ["Se", "2e", 0.6705, 0.25, 0.0336], ["Se", "2e", 0.7421, 0.25, 0.6776], ["Se", "2e", 0.9436, 0.25, 0.4083], ["Se", "2e", 0.9704, 0.25, 0.9085]], "relaxed_in": "r²SCAN+rVV10", "starting_structure": "a measured one from the Crystallography Open Database"}, "values": {"filled_shells": {"Tl 6s": {"electrons_per_atom": 1.9, "centre_eV": -4.56, "lower_mark_eV": -6.4, "upper_mark_eV": -1.0}, "Tl 6p": {"electrons_per_atom": 1.0, "centre_eV": null, "lower_mark_eV": null, "upper_mark_eV": -1.4}, "In 5s": {"electrons_per_atom": 1.0, "centre_eV": -5.77, "lower_mark_eV": -10.6, "upper_mark_eV": -3.0}, "In 5p": {"electrons_per_atom": 1.6, "centre_eV": null, "lower_mark_eV": null, "upper_mark_eV": -1.6}, "Se 4p": {"electrons_per_atom": 4.5, "centre_eV": -2.64, "lower_mark_eV": -5.6, "upper_mark_eV": -1.0}}, "shares_within_0.3_eV_of_the_valence_band_top_percent": {"Se 4p": 71, "Tl 6s": 10, "In 5p": 8, "In 5s": 6, "Tl 6p": 1, "the rest": 3}, "shares_within_0.3_eV_of_the_conduction_band_bottom_percent": {"In 5s": 41, "Se 4p": 36, "In 5p": 9, "Tl 6p": 6, "the rest": 7}, "shares_of_the_highest_filled_state_percent": {"Se 4p": 71, "Tl 6s": 13, "In 5p": 8, "In 5s": 5, "the rest": 3}, "shares_of_the_lowest_empty_state_percent": {"In 5s": 42, "Se 4p": 33, "Tl 6p": 9, "In 5p": 8, "the rest": 8}}, "ground_state": {"method": "r²SCAN+rVV10", "program": "our DFT code", "energy_above_hull_meV_per_atom": 0, "magnetic_order": "none"}, "notes_on_the_results": {"notes": ["Part of Tl 6p lies far down, among the s bands, which pull its lower mark down to −13.1 eV, and can pull its centre too, which comes out at −4.68 eV, so neither is given as a value.", "Part of In 5p lies far down, among the s bands, which pull its lower mark down to −13.2 eV, and can pull its centre too, which comes out at −5.34 eV, so neither is given as a value.", "The remaining notes are on the crystal's structure and ground state.", "The ground state's band edges weren't searched for again with spin–orbit coupling, so its gap with that may be too wide.", "In r²SCAN+rVV10, a gap as narrow as this crystal's is often half the real one, or less."]}, "run_times": {"this_property": ["Our DFT code, r²SCAN+rVV10 single point with density of states (26 atoms, 84 k-points, 336-point k-mesh for the density of states): 4.7 min on 16 vCPUs (Intel Xeon)."]}}